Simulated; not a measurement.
{"formula": "Cs3U2NpSe9", "space_group": "P-3m1", "property": "electric field gradients and quadrupole couplings", "method": {"name": "r²SCAN+rVV10", "program": "dft", "known_error": "In our tests on 74 crystals, none a known magnet or with a U, 83 quadrupole couplings lay typically 10% from the measured ones, but small ones can be far off, and in four salts with nearly degenerate d orbitals Fe's Mössbauer splittings were mostly 1.6 to 3 times too large."}, "notes": ["The gradients are for atoms at rest. Vzz is the tensor's principal value of largest size. A coupling is the size of eQVzz/h, for the isotope's tabulated quadrupole moment Q (Stone, IAEA, INDC(NDS)-0833, 2021). A site's number counts its element's sites in the structure's order.", "Spin–orbit coupling is left out, which can move the gradients at and beside U and Np. In our tests it moved some heavy elements' by next to nothing, and Bi's in Bi₂Se₃ by over half.", "The gradients are those of the magnetic state, whose order, uneven filling of the orbitals or slight distortion can give a site a gradient or an asymmetry that the structure's symmetry forbids. Where it makes a site's atoms differ, the largest is given. An NQR line leaves out the hyperfine field of that order, which would split it.", "The remaining notes are on the crystal's structure and ground state.", "A partly filled 5f shell has several states in r²SCAN, and a calculation can end in one that is up to 0.1 eV per atom above the lowest, with another gap and another ranking of the magnetic orders.", "The ground state's moments on uranium and neptunium are the spins alone, without the orbital moments that spin–orbit coupling brings. The real moments on uranium and neptunium, and their order, may be quite different, or they may vanish.", "r²SCAN puts the filled 5f levels of uranium and neptunium too high and the empty ones too low, which can close a gap, and then makes its magnetic order unreliable.", "r²SCAN+rVV10 can give a metal moments that are too large, or that the real one lacks, and can choose the wrong order."], "caution": "Some of these results are doubtful; see the notes after them.", "structure": {"cell": {"a": 7.739, "c": 9.485}, "sites": [["Cs", "1a", 0, 0, 0], ["Cs", "2d", "1/3", "2/3", 0.3341], ["U", "2d", "1/3", "2/3", 0.8328], ["Np", "1b", 0, 0, 0.5], ["Se", "3e", 0.5, 0, 0], ["Se", "6i", 0.1681, 0.8319, 0.6694]], "relaxed_in": "r²SCAN+rVV10", "starting_structure": "a calculated one from the Alexandria database"}, "values": {"sites": {"Cs1": {"Vzz_1e21_V_per_m2": -0.05, "asymmetry": 0.0, "Vzz_axis": "along c", "isotope": "133Cs", "quadrupole_coupling_size_MHz": 0.0042, "highest_NQR_line_MHz": 0.0009}, "Cs2": {"Vzz_1e21_V_per_m2": 0.06, "asymmetry": 0.0, "Vzz_axis": "along c", "isotope": "133Cs", "quadrupole_coupling_size_MHz": 0.005, "highest_NQR_line_MHz": 0.0011}, "U": {"Vzz_1e21_V_per_m2": null}, "Np": {"Vzz_1e21_V_per_m2": null}, "Se1": {"Vzz_1e21_V_per_m2": -3.66, "asymmetry": 0.24}, "Se2": {"Vzz_1e21_V_per_m2": -4.32, "asymmetry": 0.03}}}, "ground_state": {"method": "r²SCAN+rVV10", "program": "dft", "energy_above_hull_meV_per_atom": 29, "magnetic_order": "ferromagnetic", "kind_of_order_is_decided_in_this_method": false}, "notes_on_the_results": {"notes": ["In 10²¹ V/m², Vzz comes out as +0.19 (asymmetry 0.00) at U and −1.57 (asymmetry 0.00) at Np. That isn't given as a value, since the f shell may be partly filled, and this calculation can't be relied on for which of its orbitals are filled.", "At Se1 and Se2, a coarser mesh of k-points may change the gradient by up to a quarter, or by 0.04 × 10²¹ V/m² where it is small.", "The remaining notes are on the crystal's structure and ground state.", "The magnetic order is undecided, since the lowest states are too close to rank with confidence.", "Spin–orbit coupling takes the ground state's density of states at the Fermi level from 0.33 to 0.42 per eV per atom."]}, "run_times": {"this_property": ["r²SCAN+rVV10 single point with electric field gradients, 2 runs (15 atoms, spin-polarised): 93 s (243 k-points) and 4.0 min (525 k-points) on 16 vCPUs (Intel Xeon)."]}}